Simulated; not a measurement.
{"formula": "Zr1.25La3.75Si4", "space_group": "P4_12_12", "property": "random alloy", "of": {"alloy": "(Zr1-xLax)5Si4", "x": 0.75}, "method": {"name": "r²SCAN on a special quasirandom cell of 36 atoms, at 0 K and without the entropy of mixing", "program": "The DFT code, and icet 4.0 for the arrangement", "known_error": "We have no test on such alloys, and in our tests on eight alloys of two metals, the mixing energy missed the measured or fitted one by 17 meV per atom on average, and by 48 in Cu–Au."}, "notes": ["Zr could take 3 kinds of site, and which it prefers wasn't sought."], "structure": {"cell": {"a": 8.034, "c": 14.351}, "sites": [[{"Zr": 0.25, "La": 0.75}, "4a", 0.1723, 0.1723, 0], [{"Zr": 0.25, "La": 0.75}, "8b", 0.0085, 0.6382, 0.7096], [{"Zr": 0.25, "La": 0.75}, "8b", -0.0028, 0.8447, 0.1228], ["Si", "8b", 0.0424, 0.3031, 0.8131], ["Si", "8b", 0.1409, 0.7896, 0.9259]], "relaxed_in": "r²SCAN", "starting_structure": "one between the relaxed Zr5Si4 and La5Si4, both begun in the structure of Zr5Si4, which is a calculated one from the Materials Project"}, "values": {"mixing_energy_meV_per_atom": 109.7, "interaction_parameter_eV_per_shared_site": 1.054, "formation_energy_eV_per_atom": -0.703, "net_spin_moment_μB_per_atom": 0.05, "density_g_per_cm3": 5.36, "volume_Å3_per_atom": 25.7, "volume_above_vegards_law_percent": 0.4}, "ground_state": {"method": "r²SCAN", "program": "dft", "energy_above_hull_meV_per_atom": 116}, "notes_on_the_results": {"notes": ["La5Si4 keeps this space group, but differs much from Zr5Si4 in its atoms' places or its cell's shape, and the mixing energy and Vegard's law are taken from that form.", "Among measured and predicted phases the hull is of La4Si3 (I-43d), ZrSi (Cmcm) and Zr3Si2 (P4/mbm), and lies 6 meV per atom below those end members.", "The mixing energy takes the end members on the cell's own k-points, and would be 109.6 meV per atom with them on their usual meshes. In our tests on small cells of metals, the k-points left errors of up to 4 meV per atom in the mixing energy.", "The cell's spins were started in the ferromagnetic order that was found for La5Si4. No other start was tried, so a lower state may exist, and a real alloy's spins may be disordered. The mixing energy is taken from each end member's own lowest state, which for Zr5Si4 has no moments.", "The structure is the supercell's average, in Zr5Si4's symmetry, and the atoms lie up to 0.79 Å from its sites. A learned potential took the relaxation's first steps, and DFT finished it.", "The formation energy is relative to double hcp La, ω-Zr (lower in r²SCAN than its usual form) and diamond Si."]}, "run_times": {"this_property": ["The learned potential PET-MAD, first guess at the structure, which DFT may not use, 2 runs (36 atoms): 10 to 17 s each on 4 vCPUs.", "r²SCAN single point, 15 runs: from 34 s (36 atoms, 16 k-points, spin-polarised) to 3.7 min (36 atoms, 75 k-points, spin-polarised, light settings) on 4 vCPUs, summing to 23 min.", "r²SCAN single point (36 atoms, 75 k-points, spin-polarised, light settings): 88 s on 16 vCPUs (Intel Xeon).", "r²SCAN relaxation (36 atoms, 64 k-points, 4 steps): 55 s on 4 vCPUs (AMD EPYC 9R45).", "r²SCAN single point with band energies (36 atoms, 64 k-points, bands at 79 k-points): 3.5 min on 4 vCPUs (Intel Xeon 6975P-C).", "r²SCAN single point (36 atoms, 8 k-points, spin-polarised): 74 s on 4 vCPUs (AMD EPYC).", "r²SCAN single point, 17 runs: from 22 s (36 atoms, 36 k-points, light settings) to 11 min (36 atoms, 96 k-points, spin-polarised) on 16 vCPUs, summing to 45 min.", "r²SCAN relaxation, 7 runs: from 20 s (36 atoms, 16 k-points, 2 steps) to 12 min (36 atoms, 50 k-points, spin-polarised, 4 steps) on 16 vCPUs (AMD EPYC), summing to 40 min.", "r²SCAN relaxation (72 atoms, 64 k-points, spin-polarised, 2 steps): 7.7 min on 32 vCPUs (AMD EPYC).", "r²SCAN single point with band energies (36 atoms, 128 k-points, bands at 43 k-points, spin-polarised): 5.0 min on 16 vCPUs (AMD EPYC).", "The learned potential PET-OMat, relaxations of the shaken end members, with the choice of their supercell (36 atoms): 29 s on 4 vCPUs (AMD EPYC).", "icet and the learned potential PET-OMat, search for a special quasirandom structure, and its relaxation to start DFT from (36 atoms): 45 s on 4 vCPUs (AMD EPYC).", "r²SCAN relaxation, unconverged, 2 runs (36 atoms, 50 k-points, spin-polarised, 6 steps): 16 to 33 min each on 16 vCPUs (AMD EPYC).", "Together these used 44 vCPU-hours.", "Its runs, timed or not, include those on its pure end members."]}}